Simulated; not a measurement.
{"formula": "Bi3GeS6", "space_group": "Cmc2_1", "property": "band gap", "method": {"name": "HSE06, without phonons or spin–orbit coupling, but for the values that name the coupling", "program": "dft", "known_error": "In our tests HSE06 closed several narrow gaps, of up to 0.3 eV, and an optical one of 0.75 eV. A zero can also be false where the real crystal has a lower symmetry."}, "notes": ["The calculation keeps the crystal's symmetry, so it could miss a gap that needs orbitals or charges to order, or atoms to pair."], "values": {"band_gap_eV": 0.0, "band_gap_with_spin_orbit_eV": 0.0}, "structure": {"cell": {"a": 11.039, "b": 13.769, "c": 6.585}, "sites": [["Bi", "4a", 0, 0.0979, 0], ["Bi", "8b", 0.1899, 0.4015, 0.0933], ["Ge", "4a", 0, 0.3005, 0.626], ["S", "4a", 0, 0.279, 0.2929], ["S", "4a", 0, 0.4538, 0.7447], ["S", "8b", 0.1603, 0.0275, 0.3008], ["S", "8b", 0.1632, 0.2348, 0.7847]], "relaxed_in": "r²SCAN+rVV10", "starting_structure": "a calculated one from the Alexandria database"}, "ground_state": {"method": "r²SCAN+rVV10", "program": "dft", "energy_above_hull_meV_per_atom": 100, "band_gap_eV": 0.0, "band_gap_with_spin_orbit_eV": 0.0, "magnetic_order": "none"}, "notes_on_the_results": {"notes": ["When HSE06 is made self-consistent with spin–orbit coupling, there is still no gap.", "The remaining notes are on the crystal's structure and ground state.", "Spin–orbit coupling takes the ground state's density of states at the Fermi level from 0.42 to 0.27 per eV per atom."]}, "run_times": {"this_property": ["HSE06 single point with band energies (20 atoms, 36 k-points, bands at 8 k-points): 2.6 min on 32 vCPUs (AMD EPYC).", "r²SCAN+SOC single point with band energies (20 atoms, 54 k-points, with a search for the band edges over many further k-points): 4 s on one H100 GPU.", "HSE06+SOC single point with band energies (20 atoms, 36 k-points, bands at 2 k-points): 56 min on 16 vCPUs (Intel Xeon).", "r²SCAN single point, 2 runs (20 atoms): 7 s (16 k-points) and 62 s (192 k-points) on 4 vCPUs.", "r²SCAN single point with band energies (20 atoms, 90 k-points, bands at 102 k-points): 31 s on 16 vCPUs (AMD EPYC).", "Together these used 17 vCPU-hours and 4 s of an H100."]}}